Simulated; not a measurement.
{"material": "perovskite LaLuO₃, as a (111) film at +2% biaxial strain", "wanted": "its permittivity, soft modes and gap, as a capacitor's dielectric", "series": ["perovskite LaMO₃, as a (111) film at +2% biaxial strain: M changes", "perovskite LaLuO₃, as a (hkl) film at +2% biaxial strain: the film's plane changes", "perovskite LaLuO₃, as a (111) film under biaxial strain: the strain changes"], "method": "Plane-wave PAW DFT in VASP 6.6.1 (a patched build, r10), at 0 K and without spin, in a neutral periodic cell, La₄Lu₄O₁₂. It has a cutoff of 600 eV, mostly the GW potentials, a correction for Pulay stress, and 16 k-points, moved a quarter of a step off Γ. The 4f shell of Lu is held in the core. The learned potential PET-MAD searched for distortions from 33 shaken starts, and PBEsol relaxed its lowest minimum. Each functional relaxed the atoms and the lattice itself, and went on downhill wherever a vibration at Γ was unstable, alone or with a strain, whose stiffness was taken from the learned potential. So only distortions with this cell's period were tried. The film is a bulk cell with no surfaces, which can stretch and shear out of its plane. Its strain is counted from the stress-free cell's lattice in the same functional, made cubic at its own volume, and is positive in tension. Force constants are by central differences: along all 57 directions in PBEsol, and along the soft and polar ones (11 in r²SCAN+rVV10 and 12 in the LDA) in the others, with PBEsol's between the rest. Optical permittivities and Born charges are by perturbation theory, which VASP doesn't have for meta-GGAs. So each permittivity that is labelled r²SCAN+rVV10 has that functional's structure and forces, but PBEsol's optical part and Born charges on that structure. For fields of 1 MV/cm, the atoms are relaxed at fixed strain under the field's forces on their zero-field Born charges, with the symmetry that the field leaves. Gaps are on a finer mesh through Γ. A hybrid's is for the r²SCAN+rVV10 structure, as PBEsol's gap there plus the hybrid's change from it on a coarse mesh. The dielectric-dependent hybrid is PBE0 with its share of exact exchange set to 1 over PBEsol's mean optical permittivity there.", "definitions": "Permittivities are relative and at fixed strain, for one domain with classical ions at 0 K, and have no part from moving walls, hopping defects or carriers. a, b and c are the conventional axes of the ideal perovskite structure, as this cell deforms them. Where it shears them, values along a, b and c are along the three perpendicular directions that lie nearest to them. A mean is a third of the trace. A numerical range is for every force constant being 0.1 eV/Å² stiffer or softer, and a permittivity is given as over a value where a direction that carries a dipole is too flat to resolve. The permittivity between two fields is the change in electric displacement over the change in field, each applied to the relaxed cell. An axis's soft mode is the lowest transverse vibration that gives at least a tenth of the ions' permittivity along it, or else the one that gives most. Where several give about a tenth, a slight change in the forces can change which that is. Even with no strain, a film's plane can split equal vibrations, and so their share. A negative frequency is an imaginary one. A polar distortion is one that allows a polarisation which the ions on their ideal sites wouldn't, and may be only a dopant's off-centring. Shifts are from the nearest ideal sites, less the anions' mean shift. Their polarisation has no part from the electrons, and includes that of the atoms that move around a dopant or vacancy, which isn't ferroelectricity. Space groups hold within 0.012 Å, and coordinations are Hoppe's effective ones. A cell's framework is the bonds of the cations on Lu's sites, up to 1.3 times each one's mean length. The cell counts as its phase while it keeps most of the ideal framework's bonds, gains few others, and keeps roughly its shape, so it may be tilted, distorted, or rebuilt around a dopant.", "known_errors": ["Against measurements, where the first method is judged by marks that were set beforehand. In these checks alone, a cell with any polar distortion counts as having a 1/ε of 0, since none of the measured crystals is ferroelectric.", "1/ε of zirconates, hafnates, scandates and like perovskites at room temperature, in r²SCAN+rVV10, PBEsol and the LDA: 22 values are off by a mean 10%, 13% and 11%, or with signs −2.5%, −8% and −2.3% (mark 20%). That passes.", "1/ε between undoped oxides or their axes, in r²SCAN+rVV10, PBEsol and the LDA: 20 changes are off by 23%, 24% and 26% of their mean size (mark 50%); the sign is right in 20, 20 and 20 of 20 (mark 80%). That passes. Scored again afterwards, with each polar cell's own permittivity: 20 changes are off by 24%, 26% and 26% of their mean size; the sign is right in 20, 19 and 20 of 20.", "Anatase's soft mode under strain, with no measurement on strained rutile, in r²SCAN+rVV10, PBEsol and the LDA: 3 changes are off by 113%, 121% and 62% of their mean size (mark 50%); the sign is right in 3, 3 and 3 of 3 (mark 100%). That misses.", "The permittivity in a field has no check against measurements for such oxides.", "Undoped oxides' soft modes at room temperature, in r²SCAN+rVV10, PBEsol and the LDA: 11 values are off by a mean 17%, 27% and 15%, or with signs −14%, −27% and −9% (mark 15%). That misses.", "Lattice constants from rutile to RuO₂, IrO₂ and SnO₂, in r²SCAN+rVV10, PBEsol and the LDA: 6 changes are off by 10%, 17% and 16% of their mean size (mark 20%); the sign is right in 6, 6 and 6 of 6 (mark 100%). That passes.", "Undoped oxides' lattice constants at room temperature, in r²SCAN+rVV10, PBEsol and the LDA: 12 values are off by a mean 0.2%, 0.3% and 1.2%, or with signs −0.2%, −0.3% and −1.2% (mark 0.5%). That passes.", "Undoped oxides' optical permittivity, which for the first method is PBEsol's on its structure, in r²SCAN+rVV10, PBEsol and the LDA: 7 values are off by a mean 15%, 16% and 15%, or with signs 15%, 16% and 15% (mark 10%). That misses.", "Undoped oxides' gaps, mostly optical ones, in HSE06, the dielectric-dependent hybrid, r²SCAN+rVV10, PBEsol and the LDA: 18 values are off by a mean 8%, 6%, 29%, 42% and 40%, or with signs −2.6%, 3.0%, −29%, −42% and −40% (mark 10%); 11 changes are off by 38%, 20%, 38%, 48% and 43% of their mean size (mark 50%); the sign is right in 10, 11, 10, 9 and 10 of 11 (mark 80%). That passes.", "A ferroelectric cell's permittivity is that of one frozen domain. So a dopant or strain that makes it more polar can lower it here, and yet raise it at room temperature, by bringing the Curie point nearer. No such permittivity has a check against measurements.", "A finer k-mesh moved a soft mode's force constant by up to 0.1 eV/Å² in rutile, anatase and SrTiO₃, which is about 3% of a permittivity of 100, and 30% of one of 1,000. Equivalent axes can differ by as much. Four cases were repeated whole on finer meshes, which moved their gaps by under 1%.", "In the first 63 repeats in Quantum ESPRESSO, with other potentials, PBEsol's 1/ε differed by a median 3%. Soft crystals differed more: KTaO₃'s permittivity was about 330 here and 2,500 there, and BaO's 109 and 75.", "The learned potential slightly favours polar forms. Of the first 135 cells that were searched again from another seed, two ended lower, by 1 and 4 meV per formula unit. "], "static_permittivity_normal_to_the_film": {"r²SCAN+rVV10": 30.9, "PBEsol": 33.2, "LDA": 31.3}, "static_permittivity_along_a_b_c": {"r²SCAN+rVV10": [28.4, 28.4, 34.7], "PBEsol": [29.3, 29.3, 37.3], "LDA": [27.5, 27.5, 35.1]}, "mean_static_permittivity": {"r²SCAN+rVV10": 30.5, "PBEsol": 31.9, "LDA": 30.1}, "principal_static_permittivities": {"r²SCAN+rVV10": [26.8, 29.9, 34.8], "PBEsol": [27.5, 31.0, 37.3], "LDA": [25.8, 29.3, 35.1]}, "optical_permittivity_along_a_b_c": {"PBEsol on the r²SCAN+rVV10 structure": [4.69, 4.69, 4.51], "PBEsol": [4.7, 4.7, 4.49], "LDA": [4.71, 4.71, 4.51]}, "normal to the film": {"static_permittivity's_numerical_range": {"r²SCAN+rVV10": [29.8, 32.0], "PBEsol": [31.9, 34.8], "LDA": [30.2, 32.6]}, "permittivity_between_fields_of_±1_MV_per_cm": {"r²SCAN+rVV10": 31.1, "PBEsol": 33.0, "LDA": 31.1}, "polarisation_gained_in_each_field_uC_per_cm2": {"r²SCAN+rVV10": [2.66, 2.66], "PBEsol": [2.84, 2.84], "LDA": [2.66, 2.66]}, "energy_stored_in_each_field_J_per_cm3": {"r²SCAN+rVV10": [1.35, 1.35], "PBEsol": [1.42, 1.42], "LDA": [1.33, 1.33]}}, "soft_mode_along_a_b_c_per_cm": {"r²SCAN+rVV10": [130, 130, 89], "PBEsol": [127, 127, 84], "LDA": [132, 132, 89]}, "its_share_of_the_ions'_permittivity": {"r²SCAN+rVV10": [0.17, 0.17, 0.35], "PBEsol": [0.19, 0.19, 0.39], "LDA": [0.19, 0.19, 0.37]}, "the_cell's_lowest_and_highest_optical_vibration_per_cm": {"PBEsol": [77, 624]}, "gap_eV": {"r²SCAN+rVV10": 5.09, "PBEsol": 4.49, "LDA": 4.43, "HSE06": 6.55, "dielectric-dependent hybrid": 6.94}, "dielectric-dependent_hybrid's_share_of_exact_exchange": 0.216, "space_group": {"r²SCAN+rVV10": "P2_1/c", "PBEsol": "P2_1/c", "LDA": "P2_1/c"}, "a_b_c_A": {"r²SCAN+rVV10": [4.16, 4.16, 4.211], "PBEsol": [4.145, 4.145, 4.202], "LDA": [4.114, 4.114, 4.161]}, "angles_deg": {"r²SCAN+rVV10": [91.3, 91.3, 92.0], "PBEsol": [91.3, 91.3, 92.1], "LDA": [91.4, 91.4, 92.0]}, "volume_per_formula_unit_A3": {"r²SCAN+rVV10": 72.78, "PBEsol": 72.12, "LDA": 70.36}, "mean_polar_shift_of_Lu_along_a_b_c_A": {"r²SCAN+rVV10": [0.0, 0.0, 0.0], "PBEsol": [0.0, 0.0, 0.0], "LDA": [0.0, 0.0, 0.0]}, "mean_angle_at_the_anions_that_join_octahedra_deg": {"r²SCAN+rVV10": 142.9, "PBEsol": 142.2, "LDA": 142.5}, "as_a_film": {"normal_along_a_b_c": [0.58, 0.58, 0.57], "mean_stress_in_the_plane_GPa": {"r²SCAN+rVV10": 4.0, "PBEsol": 3.8, "LDA": 4.0}, "energy_over_the_stress-free_cell_meV_per_formula_unit": {"r²SCAN+rVV10": 33.0, "PBEsol": 30.7, "LDA": 32.7}}, "what_explains_them_in_r²SCAN+rVV10": {"by_element": {"La": {"mean_bond_A": 2.494, "shortest_bond_A": 2.377, "coordination": 5.8, "largest_shift_A": 0.3, "mean_PBEsol_born_charge_along_a_b_c_e": [4.3, 4.3, 3.77]}, "Lu": {"mean_bond_A": 2.202, "shortest_bond_A": 2.178, "coordination": 6.0, "largest_shift_A": 0.0, "mean_PBEsol_born_charge_along_a_b_c_e": [3.83, 3.83, 3.8]}, "O": {"largest_shift_A": 0.73, "mean_PBEsol_born_charge_along_a_b_c_e": [-2.71, -2.71, -2.52]}}, "framework's_bonds": {"ideal": 24, "lost": 0, "new": 0}, "valence_edge": {"over_the_mean_potential_at_the_oxygen_cores_eV": 121.38, "elements'_shares": {"O": 0.88, "Lu": 0.07, "La": 0.05}}, "conduction_edge": {"over_the_mean_potential_at_the_oxygen_cores_eV": 126.47, "elements'_shares": {"La": 0.72, "Lu": 0.26}}}, "changes": {"from": "perovskite LaLuO₃, as a (111) film at 0% biaxial strain", "1000 over the static permittivity normal to the film": {"r²SCAN+rVV10": -0.4, "PBEsol": -0.9, "LDA": -0.6, "methods_agree_on_the_sign": "too close to tell"}, "1000 over the mean static permittivity": {"r²SCAN+rVV10": -1.0, "PBEsol": -0.7, "LDA": -0.4, "methods_agree_on_the_sign": "too close to tell"}, "the permittivity between fields of ±1 MV/cm normal to the film": {"r²SCAN+rVV10": 0.4, "PBEsol": 0.8, "LDA": 0.4, "methods_agree_on_the_sign": "too close to tell"}, "the gap, in eV": {"r²SCAN+rVV10": -0.05, "PBEsol": -0.04, "LDA": -0.04, "HSE06": -0.04, "dielectric-dependent hybrid": -0.04, "methods_agree_on_the_sign": "yes"}}, "r²SCAN+rVV10_structure": {"cell_A": [[4.085, 4.085, -0.046], [4.233, -4.233, 0.0], [0.148, 0.148, -8.42]], "fractional_positions": {"La": "0.9845 0.0481 0.4973; 0.0155 0.9519 0.0027; 0.5155 0.5481 0.5027; 0.4845 0.4519 0.9973", "Lu": "0.0000 0.5000 0.7500; 0.0000 0.5000 0.2500; 0.5000 0.0000 0.7500; 0.5000 0.0000 0.2500", "O": "0.1164 0.4526 0.4984; 0.8836 0.5474 0.0016; 0.1965 0.2002 0.8147; 0.3836 0.9526 0.5016; 0.1969 0.1970 0.1886; 0.6164 0.0474 0.9984; 0.3031 0.6970 0.8114; 0.3035 0.7002 0.1853; 0.6969 0.3030 0.6886; 0.8035 0.7998 0.6853; 0.6965 0.2998 0.3147; 0.8031 0.8030 0.3114"}}, "run_times": ["a search with the learned potential PET-MAD, 2 runs (20 atoms): 69 to 116 s each on 16 vCPUs (AMD EPYC, Intel Xeon).", "PBEsol relaxation in VASP, 4 runs (20 atoms): 184 to 284 s each on 16 vCPUs (AMD EPYC).", "PBEsol forces on displaced atoms in VASP, 5 runs (20 atoms): 857 to 1,296 s each on 16 vCPUs (AMD EPYC, Intel Xeon).", "r²SCAN+rVV10 relaxation in VASP, 2 runs (20 atoms): 884 to 937 s each on 16 vCPUs (AMD EPYC).", "PBEsol permittivity and Born charges by perturbation theory in VASP, 3 runs (20 atoms): 703 to 1,120 s each on 16 vCPUs (AMD EPYC, Intel Xeon).", "r²SCAN+rVV10 forces on displaced atoms in VASP, 5 runs (20 atoms): 862 to 1,707 s each on 16 vCPUs (AMD EPYC, Intel Xeon).", "r²SCAN+rVV10 relaxation under constant forces in VASP (20 atoms): 968 s on 16 vCPUs (Intel Xeon).", "r²SCAN+rVV10 levels on a fine mesh in VASP (20 atoms): 386 s on 16 vCPUs (Intel Xeon).", "PBEsol relaxation under constant forces in VASP (20 atoms): 331 s on 16 vCPUs (AMD EPYC).", "PBEsol levels on a fine mesh in VASP, 3 runs (20 atoms): 193 to 309 s each on 16 vCPUs (AMD EPYC, Intel Xeon).", "LDA relaxation in VASP, 2 runs (20 atoms): 322 to 355 s each on 16 vCPUs (AMD EPYC).", "LDA forces on displaced atoms in VASP, 3 runs (20 atoms): 226 to 939 s each on 16 vCPUs (AMD EPYC, Intel Xeon).", "LDA permittivity and Born charges by perturbation theory in VASP (20 atoms): 827 s on 16 vCPUs (Intel Xeon).", "LDA relaxation under constant forces in VASP (20 atoms): 309 s on 16 vCPUs (AMD EPYC).", "LDA levels on a fine mesh in VASP (20 atoms): 177 s on 16 vCPUs (Intel Xeon).", "HSE06 single point in VASP, 2 runs (20 atoms): 437 to 566 s each on 32 vCPUs (AMD EPYC, Intel Xeon).", "dielectric-dependent hybrid single point in VASP (20 atoms): 321 s on 32 vCPUs (Intel Xeon)."]}